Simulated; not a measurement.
{"formula": "Y4N2Te3", "space_group": "C2/m", "property": "refractive index and optical absorption", "method": {"name": "r²SCAN+rVV10 by independent particles, moved to HSE06's gap, without excitons, local fields, phonons or spin–orbit coupling", "program": "dft", "known_error": "In our tests on 54 crystals with direct gaps over 1.2 eV, it missed the refractive index measured below the gap by 3% on average, while Abbe numbers were about a quarter too high, and absorption near the edge was often only half the measured."}, "notes": ["If p, d or f levels of Te form a band edge, spin–orbit coupling mixes them, which can shrink the spread between polarisations.", "The onsets share the error of HSE06's gap. In our tests on 150 semiconductors to which it gave 1 to 4 eV, HSE06 missed the measured gap by 0.3 eV on average, and was up to about 1 eV too narrow in ionic ones.", "Coordinates of k are in the reciprocal axes of the conventional cell.", "The remaining notes are on the crystal's structure and ground state.", "Without spin–orbit coupling, a narrow gap in r²SCAN+rVV10 of a compound of Sb, Te, Hg or Tl can be too wide as well as too narrow."], "caution": "Some of these results are doubtful; see the notes after them.", "structure": {"cell": {"a": 16.437, "b": 4.066, "c": 7.247, "beta": 104.84}, "sites": [["Y", "4i", 0.2109, 0, 0.1483], ["Y", "4i", 0.4299, 0, 0.2266], ["N", "4i", 0.3188, 0, 0.0089], ["Te", "2a", 0, 0, 0], ["Te", "4i", 0.1427, 0, 0.5426]], "relaxed_in": "r²SCAN+rVV10", "starting_structure": "a calculated one from the Alexandria database"}, "values": {"refractive_index_at_long_wavelengths": 2.84, "electronic_permittivity": 8.08, "refractive_index_at_589_nm": 2.9, "refractive_index_at_589_nm_by_polarisation": {"along b": 2.48, "at 36° from c": 2.92, "at 21° from a": 3.27}, "birefringence_at_long_wavelengths": 0.288, "birefringence_at_589_nm": 0.794, "abbe_number": null, "onset_of_direct_absorption_at_1_per_μm_eV": 1.14, "onset_above_band_gap_eV": 0.02, "onset_of_direct_absorption_at_10_per_μm_eV": 2.8, "direct_absorption_at_589_nm_per_μm": 4.2, "efficiency_of_an_ideal_solar_cell_0.5_μm_thick_by_direct_absorption_percent": 32.1}, "ground_state": {"method": "r²SCAN+rVV10", "program": "dft", "energy_above_hull_meV_per_atom": 87, "magnetic_order": "none"}, "notes_on_the_results": {"notes": ["Every transition is moved up by 0.35 eV, which makes the least direct gap 1.13 eV, as in HSE06. That is also its band gap, to within 0.02 eV.", "The transition across r²SCAN+rVV10's least direct gap, at the zone-boundary point k = (1, 0, −0.5), is allowed: its Kane energy 2|p|²/m is 1.04 eV, as a mean over polarisations.", "Some polarisation reaches 1 per μm at 1.13 eV, and at 2.60 eV all of them do, a spread of 1.47 eV. The first polarisation lies along b and the last at 47° from c, 90° apart.", "Up to 8 eV, the mean ε₂, smoothed by 0.1 eV, has peaks of 1.7 at 1.5 eV and 11 at 4.3 eV.", "Light of 589 nm lies above the direct gap, so the index there is the real part of a complex one, which we haven't tested and which can change fast with the wavelength. The mean index rises by 0.2303 from 656 to 486 nm, for an Abbe number of 8.3, which doesn't count, since the crystal absorbs at or near those wavelengths.", "Sunlight (AM1.5G) offers 43.6 mA/cm² above the band gap of 1.12 eV, of which a film 500 nm thick on a mirror, with no reflection at its front, absorbs 42.0. With only the radiative loss of a perfect absorber with that gap, a film's efficiency would be 32.1%.", "Spin–orbit coupling, which is left out, narrows the band gap by 0.05 eV, but hardly changes the least direct one.", "The remaining notes are on the crystal's structure and ground state.", "The crystal's relaxation moved far from the starting structure.", "Another structure of this formula, one built by analogy with a form of Dy₄N₂Te₃, in space group P2_1/c, lies 86 meV per atom below the crystal."]}, "run_times": {"this_property": ["HSE06 single point with band energies (9 atoms, 80 k-points, bands at 4 k-points): 37 s on 16 vCPUs (Intel Xeon).", "r²SCAN+rVV10 single point with independent-particle optics (9 atoms, 160 k-points, 80-point k-mesh for the optics, 114 bands, k·p interpolation between the k-points): 63 s on 4 vCPUs (Intel Xeon).", "r²SCAN+rVV10 single point with independent-particle optics (9 atoms, 160 k-points, 1 k-point for the optics, 35 empty bands): 34 s on 4 vCPUs (Intel Xeon).", "Together these used 16 vCPU-minutes."]}}